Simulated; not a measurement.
{"formula": "TiMn2", "space_group": "P6_3/mmc", "property": "plasma frequency and Fermi velocity", "method": {"name": "r²SCAN", "program": "The DFT code and BoltzTraP2 26.3.1", "known_error": "In our tests on 28 metals, its plasma frequencies missed the measured ones by 13% in the median and were mostly too high, most of all in the magnets Fe and FeSn, at 1.7 and 2.6 times the measured."}, "notes": ["BoltzTraP2 interpolated the bands from 735 irreducible k-points. The sums over the Fermi surface are at 300 K, without spin–orbit coupling, averaged over magnetic domains. The plasma frequency is Drude's, unscreened. All electrons are taken to have one mean free path λ, which isn't calculated. Correlations that make electrons heavier are left out.", "These are the figures of the magnetic order that is given, and can change much with that order.", "The remaining notes are on the crystal's structure and ground state.", "r²SCAN can give a metal moments that are too large, or that the real one lacks, and can choose the wrong order."], "caution": "The crystal's structure or ground state is in some doubt; see the notes after the results.", "structure": {"cell": {"a": 4.985, "c": 7.91}, "sites": [["Ti", "4f", "1/3", "2/3", 0.0695], ["Mn", "2a", 0, 0, 0], ["Mn", "6h", 0.8277, 0.6554, 0.25]], "relaxed_in": "r²SCAN", "starting_structure": "a calculated one from the Materials Project"}, "values": {"plasma_frequency_eV": 1.99, "rms_fermi_velocity_1e5_m_per_s": 1.92, "resistivity_times_mean_free_path_1e-16_ohm_m2": 26.1, "lowest_plasma_frequency_eV": 1.51, "highest_plasma_frequency_eV": 2.7, "resistivity_times_mean_free_path_along_best_axis_1e-16_ohm_m2": 14.7, "resistivity_times_mean_free_path_along_worst_axis_1e-16_ohm_m2": 42.4}, "ground_state": {"method": "r²SCAN", "program": "dft", "energy_above_hull_meV_per_atom": 0, "magnetic_order": "antiferromagnetic"}, "notes_on_the_results": {"notes": ["The plasma frequency is 1.51 eV in the ab plane and 2.70 along c, with a root mean square of 1.99.", "The resistivity times λ is 42.4 × 10⁻¹⁶ Ω m² in the ab plane and 14.7 along c, with a harmonic mean of 26.1.", "The remaining notes are on the crystal's structure and ground state.", "In its magnetic order, a distortion strains the crystal by up to 1.7% and shifts atoms by up to 0.09 Å, which is averaged out in the structure that is given."]}, "run_times": {"this_property": ["r²SCAN single point with band energies, 12 runs (24 atoms, 280 k-points, spin-polarised): from 42 s (bands at 52 k-points) to 1.9 min (bands at 245 k-points) on 16 vCPUs (AMD EPYC), summing to 16 min.", "BoltzTraP2, band interpolation and Boltzmann transport, 4 runs (24 atoms): from 6 s (24 bands, 52 irreducible k-points) to 10 s (26 bands, 735 irreducible k-points) on 4 vCPUs (Intel Xeon), summing to 31 s.", "Together these used 4.3 vCPU-hours."]}}